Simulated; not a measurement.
{"formula": "Ni2ScSbO6", "space_group": "R3", "property": "magnetic ordering temperature, exchange couplings and magnons", "method": {"name": "r²SCAN+U (U = 2.4 eV on Ni) fit to collinear orders' energies, with a classical Monte Carlo", "program": "The DFT code and UppASD 6.0.2", "known_error": "On oxides and fluorides with a U it was mostly too low, and came within a quarter of the measured ordering temperature for 7 of 9 in our first test but only 1 of 11 in a second, where it gave 0.1 to 2 times the measured one, and it was far too high for a ferromagnetic iodide."}, "notes": ["The couplings are from the energies of collinear orders, with the relaxed crystal held. 14 runs were made, in cells of up to 20 atoms. The k-meshes have 48 to 98 points.", "The Curie–Weiss temperature is much rougher than an ordering temperature, and can have the wrong sign where couplings compete.", "A coupling's neighbours are the number of such pairs that an atom of its first site has, on average.", "With the same couplings, quantum spins S would have mean-field and Curie–Weiss temperatures (S + 1)/S times as large as these classical ones.", "With a U the couplings and magnons may still be too strong. Classical spins order too low, which can hide that in the temperature.", "An element's sites are numbered as they come in the structure.", "The values leave out spin–orbit coupling.", "The remaining notes are on the crystal's structure and ground state.", "In our tests on oxides of divalent Mn or Ni, the gap in r²SCAN with a U was mostly too narrow, by up to 1.8 eV.", "r²SCAN+U can choose the wrong magnetic order, or give one to a crystal that really has none."], "values": {"curie_temperature_K": 42, "mean_field_temperature_K": 60, "curie_weiss_temperature_K": -63, "model_keeps_the_order": true, "magnon_bandwidth_meV": 16, "mean_spins_with_what_they_induce_μB": {"Ni1": 2.0, "Ni2": 2.0}, "chief_couplings": [{"pair": "Ni1–Ni2", "distance_Å": 3.76, "neighbours": 3, "spins": "opposed", "J_meV": -1.57}, {"pair": "Ni1–Ni2", "distance_Å": 3.84, "neighbours": 3, "spins": "opposed", "J_meV": -3.58}, {"pair": "Ni1–Ni2", "distance_Å": 6.39, "neighbours": 3, "spins": "opposed", "J_meV": -0.13}, {"pair": "Ni2–Ni2", "distance_Å": 5.17, "neighbours": 6, "spins": "parallel", "J_meV": 0.07}, {"pair": "Ni2–Ni2", "distance_Å": 5.56, "neighbours": 6, "spins": "parallel", "J_meV": -0.13}, {"pair": "Ni1–Ni1", "distance_Å": 5.56, "neighbours": 6, "spins": "parallel", "J_meV": -0.05}]}, "measured": ["The measured magnetic order is antiferromagnetic, helical, k = (0, 0.036, 0), at 1.7 K, by neutron diffraction, on a powder (Ivanov et al., arXiv:1304.0474, 2013).", "The measured Néel temperature is 60 K, by magnetometry, on a polycrystal (Ivanov et al., arXiv:1304.0474, 2013).", "The measured Weiss temperature is −120 K, from the magnetic susceptibility, on a powder (Ivanov et al., arXiv:1304.0474, 2013).", "A real order can be non-collinear, or repeat over a longer distance than any of the few arrangements that are calculated.", "A measured Weiss temperature is the intercept of a fit, and depends on the range that is fitted and on the crystal field as well as on the exchange.", "Measured: Curie-Weiss temperature -120 K (from the magnetic susceptibility, on a powder)."], "structure": {"cell": {"a": 5.174, "c": 14.067}, "sites": [["Ni", "3a", 0, 0, 0], ["Ni", "3a", 0, 0, 0.4951], ["Sc", "3a", 0, 0, 0.2033], ["Sb", "3a", 0, 0, 0.6967], ["O", "9b", 0.0298, 0.3472, 0.7642], ["O", "9b", 0.0375, 0.6667, 0.269]], "relaxed_in": "r²SCAN+U (U = 2.4 eV on Ni)", "starting_structure": "a calculated one from the Materials Project"}, "ground_state": {"method": "r²SCAN+U", "program": "dft", "energy_above_hull_meV_per_atom": 0, "magnetic_order": "ferrimagnetic"}, "notes_on_the_results": {"notes": ["They are fitted to E = −Σ J e·e over pairs of unit vectors, so a positive J favours parallel spins. There are 7 couplings, out to 6.4 Å, which take in those of longer bonds. Of the couplings, 1 is too small to tell from none, and taken as none. The fit misses the energies by 0.03 meV per spin, where those energies span 16 meV per spin.", "All of one atom's couplings add up to: Ni1 +15.5, Ni2 +15.5 meV. In such a sum each counts as positive where it favours this order. In the model, parallel spins lie 16 meV per spin above this order, with the structure held.", "In the model this order is stable against every small turn, so no spiral, canting or other order lies lower.", "The magnons are from linear spin-wave theory without anisotropy, and long waves travel at 5.3 km/s.", "The remaining notes are on the crystal's structure and ground state.", "Its opposed Ni moments are equal, as in an antiferromagnet, and it counts as ferrimagnetic only because no symmetry relates their sites."]}, "run_times": {"this_property": ["r²SCAN+U single point, 7 runs (spin-polarised): from 13 s (10 atoms, 98 k-points) to 28 s (20 atoms, 49 k-points) on 4 vCPUs (AMD EPYC), summing to 2.3 min.", "r²SCAN+U single point, 7 runs (20 atoms, 48 k-points, spin-polarised): 17 to 51 s each on 16 vCPUs (AMD EPYC), summing to 3.1 min.", "UppASD, classical Heisenberg Monte Carlo temperature scan with the model's ground state and spin waves (2 spins and 18 couplings per cell, supercells of some thousands of spins): 16 s on 16 vCPUs (Intel Xeon).", "Together these used 63 vCPU-minutes."]}}